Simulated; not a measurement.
{"formula": "Cs8H5F3", "space_group": "R-3m", "property": "effective masses", "method": {"name": "r²SCAN+rVV10 without spin–orbit coupling or phonons, as the bare bands' conductivity masses, averaged over each edge's carriers at 300 K", "program": "The DFT code and BoltzTraP2 26.3.1", "known_error": "In our tests against HSE06 with spin–orbit coupling, r²SCAN's mean masses were 8% off for the electrons of 12 semiconductors and 13% off for the holes of nine, which were mostly too light."}, "notes": ["A carrier's mass is the harmonic mean over directions.", "The distance to the next band is the least at one k-point, among the states within 0.1 eV of the edge.", "The remaining notes are on the crystal's structure and ground state.", "The gap in r²SCAN+rVV10 is typically 20 to 30% too narrow, by our tests."], "values": {"electron_mass_mₑ": 0.69, "electron_masses_by_direction_mₑ": {"in the ab plane": 0.67, "along c": 0.72}, "electron_density_of_states_mass_mₑ": 0.89, "effective_density_of_conduction_states_at_300_K_per_cm3": 2.1e+19, "conduction_bottom_at": "Γ", "distance_to_the_next_conduction_band_eV": 0.02, "hole_mass_mₑ": 0.7, "hole_density_of_states_mass_mₑ": 0.67, "effective_density_of_valence_states_at_300_K_per_cm3": 1.4e+19, "valence_top_at": "Γ", "distance_to_the_next_valence_band_eV": 0.58}, "structure": {"cell": {"a": 8.669, "c": 21.319}, "sites": [["Cs", "6c", 0, 0, 0.2544], ["Cs", "18h", 0.163, 0.837, 0.5869], ["H", "3a", 0, 0, 0], ["H", "3b", 0, 0, 0.5], ["H", "9d", 0.5, 0, 0.5], ["F", "9e", 0.5, 0, 0]], "relaxed_in": "r²SCAN+rVV10", "starting_structure": "a calculated one from the Alexandria database"}, "ground_state": {"method": "r²SCAN+rVV10", "program": "dft", "energy_above_hull_meV_per_atom": 8, "magnetic_order": "none"}, "run_times": {"this_property": ["r²SCAN+rVV10 single point with band energies, 5 runs (16 atoms, 3×3×3 k-mesh): from 4 s (bands at 19 k-points) to 38 s (bands at 320 k-points) on 16 vCPUs, summing to 88 s.", "BoltzTraP2, band interpolation and Boltzmann transport (16 atoms, 8 bands, 141 irreducible k-points): 3 s on 4 vCPUs (AMD EPYC).", "Together these used 24 vCPU-minutes."]}}